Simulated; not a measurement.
{"film": "amorphous Ga₂O₃", "defect": "an oxygen vacancy", "method": "Plane-wave PAW DFT in VASP 6.6.1, with the potentials In_d, Ga_d_GW, Zn, O and H, at 450 eV, in a periodic amorphous cell of about 72 metal atoms, made self-consistent at the one k-point (¼, ¼, ¼). Each run begins with a rough one in PBEsol, which in a charged cell gives a BRMIX warning, as it starts from neutral atoms. Every run is a single point at a structure that r²SCAN relaxed in our DFT code, in a cell that a learned potential had quenched. A defect's structure is a minimum from a search about one site. It needn't be the lowest there, nor its charge the stable one. The cell has one defect for about 100 O, and a uniform background cancels any charge. Its O are matched to the perfect film's by the least movement, which also names any vacant site, and a distance from the defect is from the nearest of that site and its H. r²SCAN and LAK are meta-GGAs, and HSE06 is a screened hybrid. A quadrupole coupling, as NMR sees it, is C_Q = eQV_zz/h, where V_zz is the largest principal value in size of the electric field gradient at the nucleus, with the atoms at rest and no spin. η is that tensor's asymmetry, from 0 to 1, and near 1 the sign of C_Q means little. Q is 2.85783 for ²H, −25.58 for ¹⁷O, 772 for ¹¹⁵In, 107 for ⁷¹Ga and 122 for ⁶⁷Zn, in mb (Pyykkö, Mol. Phys. 116, 1328, 2018), the last good to 8%. The cores are frozen, so their polarisation is left out. The atoms described are any H, any hydroxyl's O, the nearest metal to any H on metal and, where electrons are trapped, the nearby metal or pair of metals whose spheres gain most s electrons in r²SCAN. Beside an H, those must also match the metals that hold the electrons in our DFT code. If that leaves no O or no metal, the most changed one is added, which is that within 4 Å whose 1s level the defect moves most, up or down. In, Ga and Zn count as bonded to O within 2.65, 2.35 and 2.5 Å, and to H within 2.45, 2.2 and 2.25, and H to O within 1.3.", "film's_making": "The film is modelled by 8 cubic, periodic and stoichiometric cells of 180 atoms, with no surface and no hydrogen of their own. A learned potential cooled each from a melt, at 10 K/ps from 1,900 to 700 K, at no pressure. r²SCAN relaxed the cells to zero pressure, though a cube keeps a shear stress of about 1 GPa, and aged them: it put a vacancy (neutral, and +2) or a proton at each O, or a hydride beside each metal atom, relaxed, undid that and relaxed again, and kept any form that was over 0.04 eV lower with no O–O or metal–metal bond. A wider search can still find lower ones. A sputtered or ALD film isn't made so, and its structure may differ.", "known_errors": "Against PySCF's r²SCAN with all electrons in 11 small molecules, the gradients at In, Ga and Zn were on average 10 to 12% too small with the usual potentials, and 2 to 4% with semicore ones, which free the next s and p shells. With either they were about 4% too small at O, and 3% too large at H. In four cells of amorphous InGaZnO₄, semicore potentials raised In's by 10%, Ga's by 9% and Zn's by 4%. No value here is corrected for that. In five defects' cells with the usual potentials, a cutoff of 600 eV or four k-points moved an element's in r²SCAN by under 1% on average. No larger cell was tried, and no second code has repeated a film.", "lab_check": "Against seven measured couplings of Zn, Ga and O in crystalline oxides and hydroxides, r²SCAN's median miss was 20%, which misses our bar of 15%, LAK's 20% and HSE06's 18%. r²SCAN's were 20 to 26% too small at three Ga, 43% at the one Zn, and up to 17% too large at three O. With semicore potentials, which we tried afterwards, its median miss was 18%. We found none at In or H, or in a film.", "series": "Quadrupole couplings: oxygen vacancies in amorphous Ga₂O₃", "cell": {"name": "cell 5, site 165", "atoms_with_no_defect": "Ga72 O108", "side_Å": 12.87, "film's_density_g/cm³": 5.26}, "charge": "0", "metals_about_the_vacant_site_in_the_perfect_film": "Ga3", "atoms_within_4_Å_of_the_defect_or_described_below,_by_their_numbers_in_this_cell,_xyz_in_Å": "the vacant site: 0.00 0.00 0.00; Ga 20: -1.67 0.02 0.10; Ga 4: 0.49 -0.93 1.30; Ga 41: 0.91 -0.47 -1.87; O 106: -1.39 1.85 -0.19; O 119: 2.36 0.26 -0.97; O 108: -0.16 -1.99 -1.76; O 93: -0.68 0.57 2.66; O 143: 2.30 -0.51 1.59; O 126: 0.10 1.03 -2.67; O 80: -2.23 -1.78 0.41; O 168: 0.86 -2.74 0.52; O 130: -2.55 -0.25 -1.66; Ga 22: -0.54 2.54 -1.65; Ga 27: -0.91 -3.07 -0.26; Ga 2: 3.01 1.02 0.68; O 75: -3.19 0.81 1.05; O 142: 0.26 -1.98 3.04; O 160: 0.84 3.42 -0.90; O 115: 2.20 2.50 1.48; Ga 42: -0.11 2.24 3.10; Ga 59: -2.86 2.63 0.75", "nuclei": [{"nucleus": "¹⁷O of atom 93", "is": "the most changed O within 4 Å", "neighbours_(and_how_many_O_each_metal_has)": "Ga at 1.82 Å (4 O), Ga at 1.84 Å (5 O), Ga at 2.34 Å (4 O)", "from_the_defect_Å": 2.8, "in_the_perfect_film": "Ga at 1.84 Å (4 O), Ga at 1.86 Å (5 O), Ga at 2.04 Å (5 O)", "moved_from_there_Å": 0.27, "in_the_perfect_film_in_r²SCAN": {"C_Q_MHz": 5.64, "η": 0.32}, "C_Q_MHz": {"r²SCAN": 4.62, "LAK": 4.34, "HSE06": 4.75}, "η": {"r²SCAN": 0.86, "LAK": 0.91, "HSE06": 0.89}}, {"nucleus": "⁷¹Ga of atom 4", "is": "a metal with a share of the trapped electrons", "neighbours": "O at 1.88, 2.01, 2.04 and 2.34 Å; nearest metal Ga at 2.64 Å", "from_the_defect_Å": 1.67, "in_the_perfect_film": "O at 1.86, 1.88, 1.97, 1.98 and 2.04 Å; nearest metal Ga at 2.95 Å", "moved_from_there_Å": 0.23, "s_electrons_gained_in_r²SCAN": 0.17, "in_the_perfect_film_in_r²SCAN": {"C_Q_MHz": -12.9, "η": 0.37}, "C_Q_MHz": {"r²SCAN": -26.3, "LAK": -28.0, "HSE06": -27.6}, "η": {"r²SCAN": 0.2, "LAK": 0.2, "HSE06": 0.2}}, {"nucleus": "⁷¹Ga of atom 20", "is": "a metal with a share of the trapped electrons", "neighbours": "O at 1.87, 1.91, 1.96 and 1.99 Å; nearest metal Ga at 2.64 Å", "from_the_defect_Å": 1.67, "in_the_perfect_film": "O at 1.88, 1.88, 1.89, 1.90 and 1.92 Å; nearest metal Ga at 2.93 Å", "moved_from_there_Å": 0.29, "s_electrons_gained_in_r²SCAN": 0.05, "in_the_perfect_film_in_r²SCAN": {"C_Q_MHz": 13.8, "η": 0.77}, "C_Q_MHz": {"r²SCAN": 23.9, "LAK": 24.9, "HSE06": 24.7}, "η": {"r²SCAN": 0.8, "LAK": 0.71, "HSE06": 0.78}}], "other_atoms_within_4_Å": {"columns": "the atom (and its neighbours), its distance from the defect in Å, C_Q in MHz in the perfect film in r²SCAN, the same here in r²SCAN, LAK and HSE06, and η here in r²SCAN", "rows": ["Ga 41 (4 O, was 5 O) 2.13 9.9 -19.3 -19.5 -20.0 0.87", "O 106 (Ga3, was Ga4) 2.32 -2.58 4.46 4.11 4.63 0.28", "O 119 (Ga3) 2.56 4.61 5.43 5.01 5.64 0.83", "O 108 (Ga3) 2.66 4.19 4.78 4.50 4.92 0.90", "O 143 (Ga3) 2.84 6.17 6.28 5.88 6.47 0.43", "O 126 (Ga3) 2.86 5.11 5.67 5.36 5.84 0.27", "O 80 (Ga3) 2.88 4.52 3.77 3.56 3.95 0.95", "O 168 (Ga3) 2.92 5.20 -5.18 -4.92 -5.26 0.98", "O 130 (Ga3) 3.06 5.65 6.34 5.95 6.53 0.36", "Ga 22 (4 O) 3.07 -23.5 20.9 20.9 21.8 0.96", "Ga 27 (6 O) 3.21 13.8 16.4 16.5 16.7 0.44", "Ga 2 (5 O) 3.25 19.6 18.0 17.9 18.5 0.03", "O 75 (Ga3) 3.45 5.30 5.57 5.13 5.79 0.21", "O 142 (Ga4) 3.63 2.21 -2.28 -2.20 -2.38 0.98", "O 160 (Ga3) 3.63 5.27 5.09 4.74 5.28 0.71", "O 115 (Ga3) 3.65 4.67 4.77 4.52 4.94 0.47", "Ga 42 (4 O) 3.82 21.0 21.9 22.1 22.6 0.97", "Ga 59 (5 O) 3.96 20.7 23.5 23.6 24.3 0.79"]}, "run_times": ["r²SCAN ground state, with core levels and field gradients, in VASP, 2 runs (179 to 180 atoms): 764 to 782 s each on 16 vCPUs (AMD EPYC).", "LAK ground state, with core levels and field gradients, in VASP (179 atoms): 521 s on 16 vCPUs (AMD EPYC).", "HSE06 ground state, with core levels and field gradients, in VASP (179 atoms): 2,867 s on 16 vCPUs (Intel Xeon)."]}